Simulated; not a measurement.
{"formula": "Ba6Pt2S", "space_group": "R-3", "property": "relaxed structure and formation energy", "method": {"name": "r²SCAN", "program": "our DFT code", "known_error": "On alloys and other crystals with few anions or none in our tests, it missed measured formation enthalpies by 0.05 eV per atom and volumes by 1.5% on average. Its competing phases and elements may have used any of our builds. Put on one zero, their energies agreed within 0.13 meV per atom in nine of ten, but about one magnetic run in fifty ended in another state."}, "notes": ["A learned potential took the relaxation's first steps, and DFT finished it. No distortion of lower symmetry was looked for, except any that an order of spins or orbitals brings, so the crystal may be unstable against one.", "The values with spin–orbit coupling rest on a further run, with no atom moved. All the others leave it out. In our tests on six compounds, our DFT code and VASP differed by 0.01 eV per atom on average in the coupling's effect on the formation energy.", "The hull is built from a list of measured and predicted phases of these elements, in the same method. Most of those were relaxed by a learned potential and then loosely by DFT, which in a few left the potential's cell as it was.", "In our tests the cohesive energies of 22 transition metals missed by 0.4 eV per atom on average, and a compound carries its elements' errors in proportion.", "The states at the Fermi level are averaged over about 0.1 eV.", "The formation energy is relative to bcc Ba, fcc Pt and orthorhombic S₈.", "Our list of phases has no other structure of this formula, so none was compared."], "values": {"formation_energy_eV_per_atom": -0.944, "energy_above_hull_meV_per_atom": 94, "cohesive_energy_eV_per_atom": 3.89, "band_gap_eV": 0.0, "states_at_fermi_level_per_eV_per_atom": 0.78, "unenhanced_sommerfeld_coefficient_mJ_per_K2_per_mol_of_atoms": 1.84, "density_g_per_cm3": 4.93, "volume_Å3_per_atom": 46.61, "magnetic_order": "none", "formation_energy_with_spin_orbit_eV_per_atom": -0.913, "band_gap_with_spin_orbit_eV": 0.0, "states_at_fermi_level_with_spin_orbit_per_eV_per_atom": 0.75, "dimensions_of_bonding": 3, "is_polar": false, "nearest_neighbours_Å": {"Ba–Pt": 3.14, "Ba–S": 3.18}, "neighbours": {"Ba": "2 Pt at 3.14 and 3.15 Å and 1 S at 3.18 Å", "Pt": "6 Ba (3 at 3.14 and 3 at 3.15 Å) [octahedron, angles 84 to 95°]", "S": "6 Ba at 3.18 Å [SBa₆ octahedron, angles 83 to 97°]"}, "lowest_mixture_of_other_formulas": [{"formula": "Ba3Pt", "space_group": "R-3", "share_of_atoms": 0.444, "formation_energy_eV_per_atom": -0.579, "structure_is_from": "our own calculations"}, {"formula": "Ba2Pt", "space_group": "R-3m", "share_of_atoms": 0.333, "formation_energy_eV_per_atom": -0.723, "structure_is_from": "Alexandria"}, {"formula": "BaS", "space_group": "Fm-3m", "share_of_atoms": 0.222, "formation_energy_eV_per_atom": -2.428, "structure_is_from": "the Materials Project"}], "energy_above_that_mixture_meV_per_atom": 94}, "structure": {"cell": {"a": 7.92, "c": 23.165}, "sites": [["Ba", "18f", 0.012, 0.3133, 0.9116], ["Pt", "6c", 0, 0, 0.1745], ["S", "3a", 0, 0, 0]], "relaxed_in": "r²SCAN", "before_relaxation": {"source": "a calculated one from the Alexandria database", "space_group": "R-3", "cell": {"a": 7.951, "c": 23.237}, "sites": [["Ba", "18f", 0.0075, 0.3127, 0.9118], ["Pt", "6c", 0, 0, 0.1751], ["S", "3a", 0, 0, 0]]}}, "notes_on_the_results": {"notes": ["No lower state came from starting with parallel or opposed spins. The first, coarse run had moments, which died in the relaxation."]}, "run_times": {"relaxation_and_ground_state": ["The learned potential PET-MAD, first guess at the structure, which DFT may not use (9 atoms): 14 s on 4 vCPUs (Intel Xeon).", "Our DFT code, r²SCAN single point, 5 runs (9 atoms): from 11 s (98 k-points, light settings) to 47 s (98 k-points, spin-polarised, light settings) on 4 vCPUs (Intel Xeon), summing to 2.4 min.", "Our DFT code, r²SCAN single point, 4 runs (spin-polarised, light settings): from 15 s to 46 s (both of those: 9 atoms, 98 k-points) on 16 vCPUs, summing to 1.9 min.", "Our DFT code, r²SCAN relaxation, 2 runs (9 atoms): 7 s (245 k-points, 2 steps) and 40 s (100 k-points, spin-polarised, 5 steps) on 16 vCPUs.", "Our DFT code, r²SCAN single point with band energies (9 atoms, 100 k-points, bands at 112 k-points): 14 s on 16 vCPUs (AMD EPYC).", "Our DFT code, r²SCAN single point with density of states (9 atoms, 4×4×4 k-mesh, 8×8×8 k-mesh for the density of states): 12 s on 16 vCPUs (Intel Xeon).", "Our DFT code, r²SCAN+SOC single point with density of states (9 atoms, 4×4×4 k-mesh, 8×8×8 k-mesh for the density of states): 29 s on 16 vCPUs (AMD EPYC).", "Together these used 69 vCPU-minutes."]}}